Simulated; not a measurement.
{"formula": "ZrRu3C", "space_group": "Pm-3m", "property": "relaxed structure and formation energy", "method": {"name": "r²SCAN", "program": "dft", "known_error": "On alloys and other crystals with few anions or none in our tests, it missed measured formation enthalpies by 0.05 eV per atom and volumes by 1.5% on average."}, "notes": ["A learned potential took the relaxation's first steps, and DFT finished it. No distortion of lower symmetry was looked for, except any that an order of spins or orbitals brings, so the crystal may be unstable against one.", "The hull is built from a list of measured and predicted phases of these elements, in the same method. Most of those were relaxed by a learned potential and then loosely by DFT, which in a few left the potential's cell as it was.", "In our tests the cohesive energies of 22 transition metals missed by 0.4 eV per atom on average, and a compound carries its elements' errors in proportion.", "The states at the Fermi level are averaged over about 0.1 eV.", "The formation energy is relative to ω-Zr (lower in r²SCAN than its usual form), hcp Ru and graphite.", "Our list of phases has no other structure of this formula, so none was compared."], "values": {"formation_energy_eV_per_atom": -0.371, "energy_above_hull_meV_per_atom": 30, "cohesive_energy_eV_per_atom": 6.81, "band_gap_eV": 0.0, "states_at_fermi_level_per_eV_per_atom": 0.27, "unenhanced_sommerfeld_coefficient_mJ_per_K2_per_mol_of_atoms": 0.65, "density_g_per_cm3": 9.99, "volume_Å3_per_atom": 13.51, "magnetic_order": "none", "dimensions_of_bonding": 3, "is_polar": false, "nearest_neighbours_Å": {"Ru–C": 2.04, "Zr–Ru": 2.88}, "neighbours": {"Zr": "12 Ru at 2.88 Å [cuboctahedron]", "Ru": "2 C at 2.04 Å (180° apart), 4 Zr at 2.88 Å and 8 Ru at 2.88 Å", "C": "6 Ru at 2.04 Å [CRu₆ octahedron]"}, "lowest_mixture_of_other_formulas": [{"formula": "Ru", "share_of_atoms": 0.6}, {"formula": "ZrC", "space_group": "Fm-3m", "share_of_atoms": 0.4, "formation_energy_eV_per_atom": -1.003, "structure_is_from": "the Materials Project"}], "energy_above_that_mixture_meV_per_atom": 30}, "structure": {"cell": {"a": 4.072}, "sites": [["Zr", "1a", 0, 0, 0], ["Ru", "3c", 0, 0.5, 0.5], ["C", "1b", 0.5, 0.5, 0.5]], "relaxed_in": "r²SCAN", "before_relaxation": {"source": "a calculated one from the Materials Project", "space_group": "Pm-3m", "cell": {"a": 4.076}, "sites": [["Zr", "1a", 0, 0, 0], ["Ru", "3c", 0, 0.5, 0.5], ["C", "1b", 0.5, 0.5, 0.5]]}}, "notes_on_the_results": {"notes": ["The relaxed crystal is itself among the listed phases, one from the Materials Project, and the Materials Project or the COD lists a sample in its space group.", "No lower state came from starting with parallel spins.", "Its electrons could fill whole bands, but these overlap the next by at least 1.79 eV."]}, "run_times": {"relaxation_and_ground_state": ["r²SCAN single point, 5 runs (5 atoms): from 2 s (500 k-points, light settings) to 22 s (500 k-points, spin-polarised, light settings) on 4 vCPUs, summing to 36 s.", "r²SCAN relaxation (5 atoms, 9×9×9 k-mesh, 4 steps): 9 s on 4 vCPUs (AMD EPYC).", "r²SCAN single point with band energies (5 atoms, 686 k-points, bands at 140 k-points): 7 s on 4 vCPUs (Intel Xeon).", "Together these used 3.5 vCPU-minutes."]}}